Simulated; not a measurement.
{"property": "core-level binding energies and their shifts (XPS)", "surface": "Si(100)-(2×1), with one F on each dimer atom", "species": "AlMe2(OiPr) (isopropoxodimethylaluminium), adsorbed whole. Its O is bonded to 1 Si of the surface; its Al is bonded to 1 F of the surface.", "structure_from": "r²SCAN+rVV10 in our DFT code relaxed it, after a search with a learned potential. It's the lowest structure found in which the adsorbate stays whole, but the search also met a lower product of a reaction. In that functional it lies at -1.29 eV from the clean slab and the free adsorbate.", "series": ["Core levels after adsorption of compounds of Al on Si(100)-(2×1), with one F on each dimer atom, changing the ligands", "Core levels after adsorption of AlMe2(OiPr) on Si(100), changing how the surface is ended"], "slab": "The slab was cut from the bulk crystal, with 7 atomic layers and an H-capped back. The lowest 2 layers and their H are held. Here its cell has 56 Si, 29 H, 8 F, Al, 5 C and O in all, on 1.18 nm², which makes 0.85 of the added species per nm².", "definition": "A binding energy is the energy that takes one electron out of that atom's core shell, with the other electrons relaxed and the nuclei held, as in the main line of an X-ray photoelectron spectrum (XPS). It counts from the clean face's vacuum level, with the substrate's own lines held where they are on the clean face, as spectra are aligned in practice. A measured spectrum counts from the sample's Fermi level, and so lies several eV lower, so it's the distances between the lines here, the substrate's included, that compare with one. A shift is this line less the other, so that a positive one is a higher binding energy. Its initial-state part is the change in the depth of the shell's Kohn–Sham level without a hole, and its final-state part is the rest, which is negative where the hole is better screened. Satellites, multiplets and vibrations are left out.", "method": "Plane-wave PAW DFT in VASP 6.6.1, in r²SCAN, HSE06 and PBEsol, all on that one structure, with a cutoff of 450 eV, real-space projectors, Gaussian smearing of 0.05 eV, a shifted 2×2 mesh, and the Coulomb kernel cut off across the vacuum. The PAW files are Si_GW, H, F, Al_GW, C and O. Each energy is the difference of two self-consistent total energies, with and without the hole (ΔSCF). The hole is spherical and has no spin, and the rest of the core is frozen. The runs have no spin. The electron leaves the slab. Our own classical correction turns the thin slab, with a hole in every cell, into a thick solid with one hole. It treats the hole as a charge in a layered dielectric (after Komsa and Pasquarello, Phys. Rev. Lett. 110, 095505, 2013), whose permittivity is the slab's own answer to a field in r²SCAN. With a hole the bands' fillings are held, with few or no empty bands, so VASP's warnings of too few bands and of their order are expected. The energy is minimised until a step gains under 3 meV, or for at most 16 steps (twice, if those still gain over 30), in PBEsol from the ground state's orbitals, and then in each other functional from the last one's. That aims at the state which grows out of the ground state, though where the hole pulls an empty level down, electrons can drift into it. HSE06 took one point of that mesh, plus r²SCAN's change from there to the whole mesh. Charges are Bader's, from critic2, and count the hole's own. They're only a rough guide to a shift, since a hole makes its atom's basin swell, and the border between two atoms of one element moves easily. So a species' gain of Bader electrons overstates what the hole draws from the slab, most of all where its atom is bonded to the surface. A bond here is a distance within about 0.4 Å of the sum of two covalent radii.", "scale": "The calculation gives only differences, so each functional is made to match one measured line of each element, which no shift depends on: Al 2p3/2 at 72.7 eV from the Fermi level in aluminium (as given by Preobrajenski et al., 2021), with HSE06 made to match r²SCAN on AlCl3 gas instead; O 1s at 539.9 eV in H2O gas (as given by Ozaki et al., 2016); C 1s at 290.84 eV in CH4 gas (as given by Wang and Chong, 2025); Si 2p3/2 at 107.1 eV in SiH4 gas (our estimate from the 107.3 eV that Ozaki et al., 2016 give for Si 2p, which we take for the doublet's centre); F 1s at 694.31 eV in HF gas (as given by Beach, 1985). ", "known_errors": "Our lab check was on bare and ended faces of Si, Ge, diamond and SiC, small organic molecules on Si and Ge, and bare III–V faces. r²SCAN missed 31 measured shifts between two lines of one element in one sample by 0.12 eV on average, or 25% of their mean size (HSE06 by 0.12 eV and PBEsol by 0.14 eV), and by 0.6 at most, and had the right sign in 24 of the 25 of 0.2 eV or more. It missed 6 distances between lines of unlike elements by 0.17 eV on average, or 0.06% (HSE06 by 0.16 eV and PBEsol by 0.24 eV), and by 0.3 at most. In a change of those from one species or surface to another it missed by 0.23 eV, or 25% of the changes' mean size. That met our own marks. It had no case like this one, with such a species on this sort of substrate, so these values' errors may be larger. The scale of Al is set in a metallic crystal, and carries over to other materials less well. On such scales r²SCAN's binding energies of gases were off from measurements by -0.1 to +0.1 eV for Sn, -1.2 to -0.3 eV for Ti, -1.1 to -0.3 eV for Cr, +0.3 to +0.4 eV for Fe and +0.2 to +0.9 eV for Co (at most 0.3%), and no other element was tested. A distance between such a line and another element's has that error too, and shifts between like compounds should be surer. On the molecules by which we chose the PAW files, r²SCAN's shifts differed on average from those of all-electron PySCF, whose whole core relaxes, by 0.15 eV for Al (6%; 6 molecules; 0.09 eV in the final-state part alone), 0.03 eV for O (2%; 8 molecules; 0.05 eV in the final-state part alone), 0.05 eV for C (1%; 10 molecules; 0.03 eV in the final-state part alone), 0.18 eV for Si (7%; 6 molecules; 0.11 eV in the final-state part alone) and 0.03 eV for F (3%; 8 molecules; 0.01 eV in the final-state part alone). In tests on a few insulators and semiconductors, a line moved by 0.03 eV on average and 0.16 at most with the holes twice as far apart, at the same coverage (21 holes, in PBEsol); by 0.03 eV on average and 0.10 at most with a thicker slab (9 holes, in PBEsol); by 0.01 eV on average and 0.08 at most with a finer k-mesh (15 holes, in PBEsol); by 0.03 eV on average and 0.13 at most with a cutoff of 600 eV and exact projectors (9 holes, in r²SCAN). No shift of a surface species from a free molecule was checked against measurements, and such a one also has the error of the face's vacuum level. The lines are for this coverage, and include the field of the species in the other cells. In three PBEsol tests outside metals, a quarter of the coverage moved a line by 0.14 to 0.37 eV, or 14 to 27% of the species' change to the vacuum level. A line also depends on its structure: bonds 0.02 Å shorter moved one molecule's Hf 4f by 0.22 eV.", "substrate": {"about": "Its own lines are of a hole on one atom near the clean slab's middle, which is only 6 Å under its outermost atoms, moved by their initial-state shifts to the mean of that element's atoms there.", "binding_energy_eV": {"Si 2p3/2": {"r²SCAN": 105.54, "HSE06": 105.72, "PBEsol": 105.63}}, "standard_deviation_of_those_atoms'_levels_in_r²SCAN_eV": {"Si": 0.11}, "electronic_permittivity_in_the_slab's_middle_in_r²SCAN": 11.4, "change_of_the_vacuum_level_from_the_clean_face's_in_r²SCAN_eV": -1.29}, "lines": [{"line": "Al 2p3/2", "atom": "Al1", "which_is": "Al in AlMe2(OiPr), bonded to O and 2 C, and to F of the surface", "atoms_like_it_with_itself": 1, "bond_lengths_ang": {"O": [1.89], "C": [1.94, 1.94], "surface F": [1.86]}, "height_over_the_clean_face's_outermost_heavy_atom_ang": 1.4, "binding_energy_eV": {"r²SCAN": 80.33, "HSE06": 80.33, "PBEsol": 80.13}, "shifts": [{"from": "free AlMe2(OiPr)'s Al bonded to O and 2 C", "eV": {"r²SCAN": 0.89, "HSE06": 0.9, "PBEsol": 0.75}, "initial-state_part_in_r²SCAN_eV": 2.15, "final-state_part_in_r²SCAN_eV": -1.26}], "in_r²SCAN": {"bader_charge_without_and_with_the_hole_e": [2.35, 2.53], "species'_gain_of_bader_electrons_with_the_hole": 0.15, "correction_for_the_hole's_images_already_included_eV": 3.13}}, {"line": "O 1s", "atom": "O2", "which_is": "O in AlMe2(OiPr), bonded to C and Al, and to Si of the surface", "atoms_like_it_with_itself": 1, "bond_lengths_ang": {"C": [1.53], "Al": [1.89], "surface Si": [1.76]}, "height_over_the_clean_face's_outermost_heavy_atom_ang": 0.4, "binding_energy_eV": {"r²SCAN": 538.88, "HSE06": 538.93, "PBEsol": 538.87}, "shifts": [{"from": "free AlMe2(OiPr)'s O bonded to C and Al", "eV": {"r²SCAN": 2.08, "HSE06": 2.18, "PBEsol": 1.95}, "initial-state_part_in_r²SCAN_eV": 3.97, "final-state_part_in_r²SCAN_eV": -1.89}], "in_r²SCAN": {"bader_charge_without_and_with_the_hole_e": [-1.43, -0.87], "species'_gain_of_bader_electrons_with_the_hole": 0.17, "correction_for_the_hole's_images_already_included_eV": 2.9}}, {"line": "C 1s", "atom": "C3", "which_is": "C in AlMe2(OiPr), bonded to H, 2 C and O", "atoms_like_it_with_itself": 1, "bond_lengths_ang": {"H": [1.1], "C": [1.51, 1.51], "O": [1.53]}, "height_over_the_clean_face's_outermost_heavy_atom_ang": 1.5, "doubt": "Its energy was slow to settle, probably as electrons drifted into a level that the hole pulls down. So every functional's value may include some or all of that transfer, and a measured line may be split, or lie higher. ", "binding_energy_eV": {"r²SCAN": 292.86, "HSE06": 293.03, "PBEsol": 292.77}, "shifts": [{"from": "free AlMe2(OiPr)'s C bonded to H, O and 2 C", "eV": {"r²SCAN": 0.96, "HSE06": 1.09, "PBEsol": 0.83}, "initial-state_part_in_r²SCAN_eV": 2.65, "final-state_part_in_r²SCAN_eV": -1.69}], "in_r²SCAN": {"bader_charge_without_and_with_the_hole_e": [0.35, -0.67], "species'_gain_of_bader_electrons_with_the_hole": 0.22, "correction_for_the_hole's_images_already_included_eV": 3.0}}, {"line": "C 1s", "atom": "C4", "which_is": "C in AlMe2(OiPr), bonded to 3 H and Al", "atoms_like_it_with_itself": 2, "bond_lengths_ang": {"H": [1.09, 1.09, 1.09], "Al": [1.94]}, "height_over_the_clean_face's_outermost_heavy_atom_ang": 2.3, "binding_energy_eV": {"r²SCAN": 289.67, "HSE06": 289.73, "PBEsol": 289.69}, "shifts": [{"from": "free AlMe2(OiPr)'s C bonded to 3 H and Al", "eV": {"r²SCAN": 0.09, "HSE06": 0.11, "PBEsol": 0.02}, "initial-state_part_in_r²SCAN_eV": 1.24, "final-state_part_in_r²SCAN_eV": -1.15}], "in_r²SCAN": {"bader_charge_without_and_with_the_hole_e": [-0.74, -1.37], "species'_gain_of_bader_electrons_with_the_hole": 0.09, "correction_for_the_hole's_images_already_included_eV": 3.25}}, {"line": "C 1s", "atom": "C5", "which_is": "C in AlMe2(OiPr), bonded to 3 H and C", "atoms_like_it_with_itself": 2, "bond_lengths_ang": {"H": [1.09, 1.09, 1.09], "C": [1.51]}, "height_over_the_clean_face's_outermost_heavy_atom_ang": 1.5, "binding_energy_eV": {"r²SCAN": 290.84, "HSE06": 290.88, "PBEsol": 290.77}, "shifts": [{"from": "free AlMe2(OiPr)'s C bonded to 3 H and C", "eV": {"r²SCAN": 0.55, "HSE06": 0.58, "PBEsol": 0.44}, "initial-state_part_in_r²SCAN_eV": 1.82, "final-state_part_in_r²SCAN_eV": -1.27}], "in_r²SCAN": {"bader_charge_without_and_with_the_hole_e": [0.01, -1.11], "species'_gain_of_bader_electrons_with_the_hole": 0.1, "correction_for_the_hole's_images_already_included_eV": 3.09}}, {"line": "Si 2p3/2", "atom": "Si6", "which_is": "surface Si bonded to F and 3 Si, and to O of the species", "atoms_like_it_with_itself": 1, "bond_lengths_ang": {"F": [1.68], "Si": [2.36, 2.36, 2.61], "species O": [1.76]}, "height_over_the_clean_face's_outermost_heavy_atom_ang": -1.4, "binding_energy_eV": {"r²SCAN": 107.17, "HSE06": 107.36, "PBEsol": 107.09}, "shifts": [{"from": "the substrate's own line", "eV": {"r²SCAN": 1.63, "HSE06": 1.64, "PBEsol": 1.45}, "initial-state_part_in_r²SCAN_eV": 1.16, "final-state_part_in_r²SCAN_eV": 0.47}], "in_r²SCAN": {"bader_charge_without_and_with_the_hole_e": [1.55, 0.48], "correction_for_the_hole's_images_already_included_eV": 2.52}}, {"line": "F 1s", "atom": "F7", "which_is": "surface F bonded to Si, and to Al of the species", "atoms_like_it_with_itself": 1, "bond_lengths_ang": {"Si": [1.75], "species Al": [1.86]}, "height_over_the_clean_face's_outermost_heavy_atom_ang": 0.0, "binding_energy_eV": {"r²SCAN": 693.2, "HSE06": 693.14, "PBEsol": 693.03}, "in_r²SCAN": {"bader_charge_without_and_with_the_hole_e": [-0.92, -0.13], "correction_for_the_hole's_images_already_included_eV": 2.76}}], "agreement_of_the_functionals": {"shifts_whose_sign_they_agree_on": 5, "shifts_whose_sign_they_disagree_on": 0, "other_shifts_within_0.1_eV_of_zero_in_one_or_more": 1, "their_mean_span": "0.18 eV, or 17% of the shifts' mean size"}, "clean_face's_top_atoms'_binding_energies_in_r²SCAN_eV": ["F bonded to Si, 0.0 Å deep: 691.65", "Si bonded to F and 3 Si, 1.5 Å deep: 106.64", "Si bonded to 4 Si, 2.7 Å deep: 105.44"], "structure": {"about": "In Å, with z along the outward normal. The atoms with lines are numbered, and the rest of the species and the slab's nearest atoms follow.", "cell_ang": [[10.872, 0.0, 0.0], [0.0, 10.872, 0.0], [0.0, 0.0, 24.0]], "atoms": ["Al1 0.00 0.00 0.00", "O2 1.11 -1.12 -1.05", "C3 1.86 -1.86 0.05", "C4 -1.38 -1.07 0.83", "C5 1.50 -3.33 0.05", "Si6 1.33 -1.34 -2.78", "F7 -0.88 0.87 -1.39", "C 1.08 1.39 0.82", "H 0.49 2.29 1.01", "H 1.93 1.70 0.20", "H 1.49 1.08 1.78", "H -2.27 -0.47 1.04", "H -1.06 -1.50 1.79", "H -1.71 -1.91 0.21", "C 3.32 -1.51 0.04", "H 3.77 -1.91 0.96", "H 3.47 -0.43 0.04", "H 3.84 -1.96 -0.80", "H 1.42 -1.42 0.96", "H 0.42 -3.47 0.05", "H 1.95 -3.85 -0.79", "H 1.90 -3.77 0.97", "F 2.50 -2.52 -2.52", "Si -0.51 0.49 -3.06", "Si 0.09 -2.84 -4.12", "Si 2.83 -0.10 -4.12", "F 4.14 1.35 -1.42", "F -1.36 -4.15 -1.42", "F 4.40 -4.42 -1.40", "F 1.64 3.81 -1.43", "F -3.82 -1.66 -1.43", "Si 0.21 2.47 -4.12", "Si -2.48 -0.23 -4.11", "Si 2.02 3.41 -2.94", "Si -3.42 -2.04 -2.94"]}, "run_times": ["the ground state of a slab in VASP, in PBEsol and then r²SCAN, with its answer to a field (100 atoms): 513 s on 16 vCPUs (Intel Xeon).", "the ground state of a slab in VASP, in PBEsol and then r²SCAN and then HSE06 (100 atoms): 732 s on 16 vCPUs (Intel Xeon).", "a core hole of a slab in VASP, in PBEsol and then r²SCAN, 7 runs (100 atoms): 235 to 397 s each on 16 vCPUs (AMD EPYC, Intel Xeon).", "a core hole of a slab in VASP, in PBEsol and then r²SCAN and then HSE06, 7 runs (100 atoms): 410 to 508 s each on 16 vCPUs (AMD EPYC, Intel Xeon)."]}